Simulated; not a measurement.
{"formula": "AlH2P3O10·2H2O", "space_group": "P2/c", "property": "band gap under pressure", "method": {"name": "r²SCAN+rVV10, from cells of slightly less and more volume with the shape and atoms relaxed, at 0 K", "program": "dft", "known_error": "In our tests of r²SCAN on nine mostly stiff crystals without moments, the gap's dE/d ln V was on average 1.0 eV from the measured one and its dE/dP 7 meV per GPa, though a soft crystal's error per GPa can be many times that."}, "notes": ["Its molecules, chains or layers are only weakly bound to one another, so the modulus, and any slope per GPa, is rough.", "The remaining notes are on the crystal's structure and ground state.", "A real form can lie above another if it is made at high pressure or temperature. DFT can also misrank two forms, as r²SCAN puts rutile above anatase, and hcp Co above bcc.", "The gap in r²SCAN+rVV10 is typically 20 to 30% too narrow, by our tests."], "caution": "Some of these results are doubtful; see the notes after them.", "values": {"gap_slope_with_pressure_meV_per_GPa": 112, "gap_slope_with_log_volume_eV": -3.78, "least_direct_gap_slope_with_log_volume_eV": -3.78, "hydrostatic_bulk_modulus_GPa": 33.9}, "structure": {"cell": {"a": 7.781, "b": 4.854, "c": 11.622, "beta": 96.88}, "sites": [["Al", "2a", 0, 0, 0], ["H", "4g", 0.2995, 0.0876, 0.3762], ["H", "4g", 0.4946, 0.3707, 0.1339], ["H", "4g", 0.4755, 0.0565, 0.8627], ["P", "2e", 0, 0.759, 0.25], ["P", "4g", 0.2244, 0.4949, 0.0968], ["O", "4g", 0.0711, 0.0807, 0.8548], ["O", "4g", 0.1487, 0.4381, 0.718], ["O", "4g", 0.1429, 0.3091, 0.5062], ["O", "4g", 0.1917, 0.1953, 0.0723], ["O", "4g", 0.4206, 0.4493, 0.623], ["O", "4g", 0.4107, 0.1131, 0.3481]], "relaxed_in": "r²SCAN+rVV10", "starting_structure": "a measured one from the Crystallography Open Database"}, "ground_state": {"method": "r²SCAN+rVV10", "program": "dft", "energy_above_hull_meV_per_atom": 9, "band_gap_eV": 6.46, "magnetic_order": "none"}, "notes_on_the_results": {"notes": ["With 2% less and more volume (steps of 0.02 in ln V), and the shape and atoms relaxed, the pressure changes by +0.73 and −0.63 GPa, which is a bulk modulus of 33.9 GPa. Each 1% of volume changes a by 0.57%, b by 0.26% and c by 0.15%, and the angles too.", "The r²SCAN+rVV10 gap changes by +74 meV when squeezed and by −77 meV when stretched, so dE/d ln V is −3.78 eV and dE/dP is 111.7 meV per GPa.", "The gap stays direct, so the least direct gap has nearly the same slope.", "Its elastic constants didn't settle whether the structure is mechanically stable, and these results are for it with its symmetry kept.", "The remaining notes are on the crystal's structure and ground state.", "The crystal lies 9 meV per atom above another structure of this formula, one built by analogy with a form of ScH₆P₃O₁₂, in space group R3c."]}, "run_times": {"this_property": ["r²SCAN+rVV10 relaxation in a fixed cell, 9 runs (44 atoms, 96 k-points): from 19 s (1 step) to 65 s (8 steps) on 16 vCPUs (AMD EPYC), summing to 5.8 min.", "r²SCAN+rVV10 single point with band energies, 3 runs (44 atoms, 24 k-points, bands at 32 k-points): 9 to 12 s each on 16 vCPUs (AMD EPYC), summing to 32 s.", "Together these used 1.7 vCPU-hours."]}}